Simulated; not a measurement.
{"series": "Crystals in P4/mbm with 4 Ni, 2 Sn and 4 X in the primitive cell: Hall coefficients", "what_changes": "the element X, and at times its site or the structure's type", "about": "These values are gathered from the members' own records, and the series may have further members that aren't given here. A pair of members is compared in the methods that have both. The methods disagree on it if two put it in opposite orders, each by more than any stated margin, and it's otherwise too close to tell if one is within that margin. Signs are counted likewise. A percentage is null where the mean size is within the margin. Agreement between methods doesn't show that they're right.", "quantities": [{"quantity": "the mean weak-field Hall coefficient at 295 K, for equal mean free paths, in 1e-10 m³/C", "methods_and_checks": ["Plane-wave PAW DFT, on perfect crystals at zero pressure, some of which may really be disordered, or stable only at another pressure or temperature. The main method is r²SCAN. Every method takes the main one's 0 K lattice. The transport is semiclassical, and the scattering isn't calculated: all states are assumed to have equal paths. The mean is a third of the Hall tensor's trace, and is negative for electrons. Our Hall coefficients missed their lab check, which was fixed beforehand for equal paths. In 15 nonmagnetic compounds at room temperature, two of them silicides and none an aluminide, the main method's differed from the measured ones by a median 59%, with one sign wrong, and 5 of 14 elements' signs were wrong too. For equal times the compounds' differed by 57%, with no sign wrong. With the phonons' own scattering they differed by 39%, with no sign wrong, in the 14 that gave a value. Most of the measurements are of films or were read off figures, and three doubtful ones were left out. Other studies of three of our worst misses, which we looked for only afterwards, differ from those used by up to tenfold and lie nearer to ours, so these figures may overstate our errors up to twofold."], "members": [{"member": "Sc2Ni2Sn (P4/mbm)", "note": "In HSE06 the program warned of a possible lower state, with a gap or unpaired spins, though true metals can get that warning too. None was searched for. The mean Hall coefficient's sign depends on the scattering: r²SCAN's for equal paths is the opposite of that for equal times, and so may be wrong. In r²SCAN its ρλ differs 2.4-fold between directions, so a polycrystal's Hall coefficient can lie far from this mean.", "r²SCAN": -1.93, "PBEsol": -0.87, "LAK": -2.62, "HSE06": -3.84, "r²SCAN with spin–orbit coupling": -2.01}, {"member": "Zr2Ni2Sn (P4/mbm)", "note": "In HSE06 the program warned of a possible lower state, with a gap or unpaired spins, though true metals can get that warning too. None was searched for. The mean Hall coefficient's sign depends on the scattering: r²SCAN's for equal paths is the opposite of that for equal times, and so may be wrong. In r²SCAN its ρλ differs 4.5-fold between directions, so a polycrystal's Hall coefficient can lie far from this mean.", "r²SCAN": 2.0, "PBEsol": 1.58, "LAK": 2.38, "HSE06": 3.87, "r²SCAN with spin–orbit coupling": 2.0}, {"member": "Hf2Ni2Sn (P4/mbm)", "note": "In HSE06 the program warned of a possible lower state, with a gap or unpaired spins, though true metals can get that warning too. None was searched for. In r²SCAN its ρλ differs 4.9-fold between directions, so a polycrystal's Hall coefficient can lie far from this mean.", "r²SCAN": 3.76, "PBEsol": 2.89, "LAK": 4.89, "HSE06": 7.87, "r²SCAN with spin–orbit coupling": 3.67}], "agreement": {"margin": 0.05, "all methods": {"on_each_member's_sign": {"agree": 3, "disagree": 0}, "on_each_pair's_order": {"agree": 3, "disagree": 0}}, "PBEsol against r²SCAN": {"on_each_member's_sign": {"agree": 3, "disagree": 0}, "on_each_pair's_order": {"agree": 3, "disagree": 0}, "mean_difference": -0.0767, "mean_absolute_difference_as_percent_of_the_mean_size": 30.6, "mean_absolute_difference_in_changes_between_members_as_percent_of_their_mean_size": 33.9}, "LAK against r²SCAN": {"on_each_member's_sign": {"agree": 3, "disagree": 0}, "on_each_pair's_order": {"agree": 3, "disagree": 0}, "mean_difference": 0.273, "mean_absolute_difference_as_percent_of_the_mean_size": 28.6, "mean_absolute_difference_in_changes_between_members_as_percent_of_their_mean_size": 32.0}, "HSE06 against r²SCAN": {"on_each_member's_sign": {"agree": 3, "disagree": 0}, "on_each_pair's_order": {"agree": 3, "disagree": 0}, "mean_difference": 1.36, "mean_absolute_difference_as_percent_of_the_mean_size": 102.6, "mean_absolute_difference_in_changes_between_members_as_percent_of_their_mean_size": 105.8}, "r²SCAN with spin–orbit coupling against r²SCAN": {"on_each_member's_sign": {"agree": 3, "disagree": 0}, "on_each_pair's_order": {"agree": 3, "disagree": 0}, "mean_difference": -0.0567, "mean_absolute_difference_as_percent_of_the_mean_size": 2.2, "mean_absolute_difference_in_changes_between_members_as_percent_of_their_mean_size": 1.6}}}, {"quantity": "the mean weak-field Hall coefficient at 295 K, for equal relaxation times, in 1e-10 m³/C", "methods_and_checks": ["Plane-wave PAW DFT, on perfect crystals at zero pressure, some of which may really be disordered, or stable only at another pressure or temperature. The main method is r²SCAN. Every method takes the main one's 0 K lattice. The transport is semiclassical, and the scattering isn't calculated: all states are assumed to have equal times. The mean is a third of the Hall tensor's trace, and is negative for electrons. Our Hall coefficients missed their lab check, which was fixed beforehand for equal paths. In 15 nonmagnetic compounds at room temperature, two of them silicides and none an aluminide, the main method's differed from the measured ones by a median 59%, with one sign wrong, and 5 of 14 elements' signs were wrong too. For equal times the compounds' differed by 57%, with no sign wrong. With the phonons' own scattering they differed by 39%, with no sign wrong, in the 14 that gave a value. Most of the measurements are of films or were read off figures, and three doubtful ones were left out. Other studies of three of our worst misses, which we looked for only afterwards, differ from those used by up to tenfold and lie nearer to ours, so these figures may overstate our errors up to twofold."], "members": [{"member": "Sc2Ni2Sn (P4/mbm)", "note": "In HSE06 the program warned of a possible lower state, with a gap or unpaired spins, though true metals can get that warning too. None was searched for. The mean Hall coefficient's sign depends on the scattering: r²SCAN's for equal paths is the opposite of that for equal times, and so may be wrong. In r²SCAN its ρλ differs 2.4-fold between directions, so a polycrystal's Hall coefficient can lie far from this mean.", "r²SCAN": 0.407, "PBEsol": 0.856, "LAK": 0.041, "HSE06": -0.545, "r²SCAN with spin–orbit coupling": 0.251}, {"member": "Zr2Ni2Sn (P4/mbm)", "note": "In HSE06 the program warned of a possible lower state, with a gap or unpaired spins, though true metals can get that warning too. None was searched for. The mean Hall coefficient's sign depends on the scattering: r²SCAN's for equal paths is the opposite of that for equal times, and so may be wrong. In r²SCAN its ρλ differs 4.5-fold between directions, so a polycrystal's Hall coefficient can lie far from this mean.", "r²SCAN": -0.762, "PBEsol": -0.586, "LAK": -0.366, "HSE06": 2.15, "r²SCAN with spin–orbit coupling": -0.852}, {"member": "Hf2Ni2Sn (P4/mbm)", "note": "In HSE06 the program warned of a possible lower state, with a gap or unpaired spins, though true metals can get that warning too. None was searched for. In r²SCAN its ρλ differs 4.9-fold between directions, so a polycrystal's Hall coefficient can lie far from this mean.", "r²SCAN": 2.16, "PBEsol": 1.44, "LAK": 3.78, "HSE06": 6.47, "r²SCAN with spin–orbit coupling": 1.86}], "agreement": {"margin": 0.05, "all methods": {"on_each_member's_sign": {"agree": 1, "disagree": 2}, "on_each_pair's_order": {"agree": 2, "disagree": 1}}, "PBEsol against r²SCAN": {"on_each_member's_sign": {"agree": 3, "disagree": 0}, "on_each_pair's_order": {"agree": 3, "disagree": 0}, "mean_difference": -0.0317, "mean_absolute_difference_as_percent_of_the_mean_size": 40.4, "mean_absolute_difference_in_changes_between_members_as_percent_of_their_mean_size": 40.0}, "LAK against r²SCAN": {"on_each_member's_sign": {"agree": 2, "disagree": 0, "too_close_to_tell": 1}, "on_each_pair's_order": {"agree": 3, "disagree": 0}, "mean_difference": 0.55, "mean_absolute_difference_as_percent_of_the_mean_size": 71.6, "mean_absolute_difference_in_changes_between_members_as_percent_of_their_mean_size": 68.0}, "HSE06 against r²SCAN": {"on_each_member's_sign": {"agree": 1, "disagree": 2}, "on_each_pair's_order": {"agree": 2, "disagree": 1}, "mean_difference": 2.09, "mean_absolute_difference_as_percent_of_the_mean_size": 245.5, "mean_absolute_difference_in_changes_between_members_as_percent_of_their_mean_size": 180.1}, "r²SCAN with spin–orbit coupling against r²SCAN": {"on_each_member's_sign": {"agree": 3, "disagree": 0}, "on_each_pair's_order": {"agree": 3, "disagree": 0}, "mean_difference": -0.182, "mean_absolute_difference_as_percent_of_the_mean_size": 16.4, "mean_absolute_difference_in_changes_between_members_as_percent_of_their_mean_size": 7.2}}}, {"quantity": "the transverse magnetoresistance at 295 K, in 10 T and for a path of 10 nm, in %", "methods_and_checks": ["Plane-wave PAW DFT, on perfect crystals at zero pressure, some of which may really be disordered, or stable only at another pressure or temperature. The main method is r²SCAN. Every method takes the main one's 0 K lattice. The transport is semiclassical, and the scattering isn't calculated: all states are assumed to have equal paths. It's a mean over three axes at right angles, and has no lab check."], "members": [{"member": "Sc2Ni2Sn (P4/mbm)", "note": "In HSE06 the program warned of a possible lower state, with a gap or unpaired spins, though true metals can get that warning too. None was searched for.", "r²SCAN": 1.0, "PBEsol": 0.99, "LAK": 1.0, "HSE06": 0.99, "r²SCAN with spin–orbit coupling": 1.8}, {"member": "Zr2Ni2Sn (P4/mbm)", "note": "In HSE06 the program warned of a possible lower state, with a gap or unpaired spins, though true metals can get that warning too. None was searched for.", "r²SCAN": 1.0, "PBEsol": 1.1, "LAK": 1.0, "HSE06": 1.1, "r²SCAN with spin–orbit coupling": 1.4}, {"member": "Hf2Ni2Sn (P4/mbm)", "note": "In HSE06 the program warned of a possible lower state, with a gap or unpaired spins, though true metals can get that warning too. None was searched for.", "r²SCAN": 1.3, "PBEsol": 1.2, "LAK": 1.3, "HSE06": 1.2, "r²SCAN with spin–orbit coupling": 1.3}], "agreement": {"margin": 0.01, "all methods": {"on_each_member's_sign": {"agree": 3, "disagree": 0}, "on_each_pair's_order": {"agree": 0, "disagree": 3}}, "PBEsol against r²SCAN": {"on_each_member's_sign": {"agree": 3, "disagree": 0}, "on_each_pair's_order": {"agree": 2, "disagree": 0, "too_close_to_tell": 1}, "mean_difference": -0.00333, "mean_absolute_difference_as_percent_of_the_mean_size": 6.4, "mean_absolute_difference_in_changes_between_members_as_percent_of_their_mean_size": 66.7}, "LAK against r²SCAN": {"on_each_member's_sign": {"agree": 3, "disagree": 0}, "on_each_pair's_order": {"agree": 2, "disagree": 0, "too_close_to_tell": 1}, "mean_difference": 0.0, "mean_absolute_difference_as_percent_of_the_mean_size": 0.0, "mean_absolute_difference_in_changes_between_members_as_percent_of_their_mean_size": 0.0}, "HSE06 against r²SCAN": {"on_each_member's_sign": {"agree": 3, "disagree": 0}, "on_each_pair's_order": {"agree": 2, "disagree": 0, "too_close_to_tell": 1}, "mean_difference": -0.00333, "mean_absolute_difference_as_percent_of_the_mean_size": 6.4, "mean_absolute_difference_in_changes_between_members_as_percent_of_their_mean_size": 66.7}, "r²SCAN with spin–orbit coupling against r²SCAN": {"on_each_member's_sign": {"agree": 3, "disagree": 0}, "on_each_pair's_order": {"agree": 0, "disagree": 2, "too_close_to_tell": 1}, "mean_difference": 0.4, "mean_absolute_difference_as_percent_of_the_mean_size": 36.4, "mean_absolute_difference_in_changes_between_members_as_percent_of_their_mean_size": 266.7}}}]}